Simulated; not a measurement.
{"formula": "C3H14F5N", "space_group": "P-1", "property": "electric field gradients and quadrupole couplings", "method": {"name": "r²SCAN+rVV10", "program": "dft", "known_error": "In our tests on 74 crystals, 83 quadrupole couplings of various elements lay typically 10% from the measured ones, and within 25% four times in five, though small ones can be far off."}, "notes": ["The gradients are for atoms at rest. Vzz is the tensor's principal value of largest size. A coupling is the size of eQVzz/h, for the isotope's tabulated quadrupole moment Q (Stone, IAEA, INDC(NDS)-0833, 2021). A site's number counts its element's sites in the structure's order.", "Our tests had no ²H, and no ¹⁴N in a molecule. Where water or a CH₃, NH₃ or NH₄ group turns, a measured coupling is an average, and can be far smaller.", "The remaining notes are on the crystal's structure and ground state.", "In a crystal of molecules, the gap in r²SCAN+rVV10 was typically 35 to 45% narrower than by G₀W₀ in our tests."], "caution": "The crystal's structure or ground state is in some doubt; see the notes after the results.", "values": {"sites": {"C1": {"Vzz_1e21_V_per_m2": 4.03, "asymmetry": 0.04}, "C2": {"Vzz_1e21_V_per_m2": 4.09, "asymmetry": 0.05}, "C3": {"Vzz_1e21_V_per_m2": 3.97, "asymmetry": 0.03}, "H1": {"Vzz_1e21_V_per_m2": 2.72, "asymmetry": 0.08, "isotope": "2H", "quadrupole_coupling_size_MHz": 0.188, "highest_NQR_line_MHz": 0.144}, "H2": {"Vzz_1e21_V_per_m2": 2.79, "asymmetry": 0.09, "isotope": "2H", "quadrupole_coupling_size_MHz": 0.193, "highest_NQR_line_MHz": 0.149}, "H3": {"Vzz_1e21_V_per_m2": 2.91, "asymmetry": 0.01, "isotope": "2H", "quadrupole_coupling_size_MHz": 0.201, "highest_NQR_line_MHz": 0.151}, "H4": {"Vzz_1e21_V_per_m2": 2.7, "asymmetry": 0.09, "isotope": "2H", "quadrupole_coupling_size_MHz": 0.186, "highest_NQR_line_MHz": 0.144}, "H5": {"Vzz_1e21_V_per_m2": 2.75, "asymmetry": 0.09, "isotope": "2H", "quadrupole_coupling_size_MHz": 0.19, "highest_NQR_line_MHz": 0.147}, "H6": {"Vzz_1e21_V_per_m2": 2.8, "asymmetry": 0.08, "isotope": "2H", "quadrupole_coupling_size_MHz": 0.193, "highest_NQR_line_MHz": 0.149}, "H7": {"Vzz_1e21_V_per_m2": 2.77, "asymmetry": 0.09, "isotope": "2H", "quadrupole_coupling_size_MHz": 0.191, "highest_NQR_line_MHz": 0.148}, "H8": {"Vzz_1e21_V_per_m2": 3.26, "asymmetry": 0.02, "isotope": "2H", "quadrupole_coupling_size_MHz": 0.225, "highest_NQR_line_MHz": 0.17}, "H9": {"Vzz_1e21_V_per_m2": 2.71, "asymmetry": 0.09, "isotope": "2H", "quadrupole_coupling_size_MHz": 0.187, "highest_NQR_line_MHz": 0.145}, "H10": {"Vzz_1e21_V_per_m2": 2.42, "asymmetry": 0.03, "isotope": "2H", "quadrupole_coupling_size_MHz": 0.167, "highest_NQR_line_MHz": 0.127}, "H11": {"Vzz_1e21_V_per_m2": 2.74, "asymmetry": 0.09, "isotope": "2H", "quadrupole_coupling_size_MHz": 0.189, "highest_NQR_line_MHz": 0.146}, "H12": {"Vzz_1e21_V_per_m2": 2.78, "asymmetry": 0.08, "isotope": "2H", "quadrupole_coupling_size_MHz": 0.192, "highest_NQR_line_MHz": 0.148}, "H13": {"Vzz_1e21_V_per_m2": 2.87, "asymmetry": 0.03, "isotope": "2H", "quadrupole_coupling_size_MHz": 0.198, "highest_NQR_line_MHz": 0.15}, "H14": {"Vzz_1e21_V_per_m2": 1.85, "asymmetry": 0.05, "isotope": "2H", "quadrupole_coupling_size_MHz": 0.128, "highest_NQR_line_MHz": 0.098}, "N": {"Vzz_1e21_V_per_m2": -2.18, "asymmetry": 0.12, "Vzz_axis": "towards a neighbouring H", "isotope": "14N", "quadrupole_coupling_size_MHz": 1.08, "highest_NQR_line_MHz": 0.839}, "F1": {"Vzz_1e21_V_per_m2": 17.8, "asymmetry": 0.08}, "F2": {"Vzz_1e21_V_per_m2": 20.5, "asymmetry": 0.02}, "F3": {"Vzz_1e21_V_per_m2": 16.1, "asymmetry": 0.26}, "F4": {"Vzz_1e21_V_per_m2": 19.5, "asymmetry": 0.01}, "F5": {"Vzz_1e21_V_per_m2": -8.06, "asymmetry": 0.55}}}, "structure": {"cell": {"a": 6.116, "b": 6.58, "c": 9.887, "alpha": 84.34, "beta": 71.8, "gamma": 88.29}, "sites": [["C", "2i", 0.024, 0.1064, 0.2933], ["C", "2i", 0.1159, 0.5463, 0.7481], ["C", "2i", 0.2961, 0.378, 0.1606], ["H", "2i", 0, 0.0659, 0.1947], ["H", "2i", 0.0733, 0.3865, 0.7523], ["H", "2i", 0.0959, 0.3654, 0.3707], ["H", "2i", 0.1354, 0.5812, 0.849], ["H", "2i", 0.1316, 0.9235, 0.6168], ["H", "2i", 0.1674, 0.0226, 0.314], ["H", "2i", 0.2717, 0.5855, 0.6605], ["H", "2i", 0.2448, 0.9172, 0.9687], ["H", "2i", 0.279, 0.3333, 0.0613], ["H", "2i", 0.3022, 0.7037, 0.3908], ["H", "2i", 0.3259, 0.5415, 0.1522], ["H", "2i", 0.4338, 0.2921, 0.1872], ["H", "2i", 0.4038, 0.2097, 0.5308], ["H", "2i", 0.4293, 0.1418, 0.7894], ["N", "2i", 0.0768, 0.3283, 0.2765], ["F", "2i", 0.1413, 0.6569, 0.4233], ["F", "2i", 0.1416, 0.8065, 1.0148], ["F", "2i", 0.4115, 0.0874, 0.8914], ["F", "2i", 0.3719, 0.2073, 0.441], ["F", "2i", 0.4728, 0.225, 0.6567]], "relaxed_in": "r²SCAN+rVV10", "starting_structure": "a calculated one from the Materials Project"}, "ground_state": {"method": "r²SCAN+rVV10", "program": "dft", "energy_above_hull_meV_per_atom": 66, "magnetic_order": "none"}, "notes_on_the_results": {"notes": ["By Löwdin's projections, N's p orbital along the axis of Vzz holds 1.36 electrons, and the two across it 1.22 each on average. These counts move charge from anions to cations, so they compare only between sites with like neighbours, and to about 0.03 electron. In our tests an imbalance of under 0.2 electron followed the gradient poorly.", "The remaining notes are on the crystal's structure and ground state.", "The crystal's relaxation moved far from the starting structure."]}, "run_times": {"this_property": ["r²SCAN+rVV10 single point with electric field gradients (46 atoms, 112 k-points): 20 s on 16 vCPUs (Intel Xeon).", "r²SCAN+rVV10 single point (46 atoms, 112 k-points): 30 s on 16 vCPUs (Intel Xeon).", "Together these used 13 vCPU-minutes."]}}